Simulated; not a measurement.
{"material": "Sn(100) on Ta-ended Ta₂N(10−11) (ε-Fe₂N structure)", "family": "metal films on conducting carbides and nitrides", "design": {"metal": "Sn(100)", "substrate": "Ta2N(10-11):Ta"}, "interface": "Sn(100) on Ta-ended Ta₂N(10−11) (ε-Fe₂N structure)", "metal_structure": "β-tin", "model": "A clean film on a clean face, at 0 K. It is strained to a common cell with at least six of its atoms to a layer, and never to a smaller one or a multiple of that, even where the two lattices match, so it usually meets the face at many different sites. The work of adhesion is the work to part them, or twice the metal's surface energy if that is less. The contact angle follows from it by the Young–Dupré equation.", "method": "r²SCAN+rVV10 with PAW at 450 eV, in the DFT code. The learned potential PET-MAD searched for the face's reconstruction and the film's placing, and DFT relaxed the lowest that it found, with the ceramic's lower half held and the film's outer layers rigid. There is no dipole correction. Each material's crystal and surface energy, and an insulator's band edges, were calculated once beforehand, and aren't among this design's timed runs.", "check_against_measurements": {"summary": "The work of adhesion was compared with published wetting, mostly read at second hand (Samsonov 1980, Xiao 1996, Nicholas 1998, Frage 2002, and others). Nearly all is of liquid drops, whose works were divided by 0.78, the median ratio of the liquids' measured tensions to the calculated surface energies. Only six pairs on these crystals were scored, too few for a verdict. Changes between Ag, Cu, Co and Ni on TiN were 0.89 J/m² off, against 1.68 for predicting none. The one change of substrate was 2.7 J/m² off, against a single doubtful angle for Co on ZrN, so the least change is supported only for a change of metal. On TiN and TiC, Ag, Cu, Co and Sn came out 0.5 to 1.2 J/m² too high. Pairs that reacted in the laboratory or were disputed were left out, though some are allowed here, such as Co on TiC. The angle was not scored, and the height is unchecked. Those six are all on the rock salt structure. Two that were found later, Cu on Mo₂C and Ag on Ti₂SnC, were missed by 0.1 and 0.2 J/m². The second was calculated to wet fully, so its value is just twice silver's surface energy. The other structures are unchecked, as are films of Sb, Bi and compounds.", "properties": {"work of adhesion": {"bar": "missed, with an error in a change of 1.30 J/m² where at most 0.45 was allowed, on 4 independent changes where 8 were needed", "least_change_taken_as_resolved": "1.5 J/m²"}}}, "warnings": ["This face's ending names its highest atoms, or an ionic crystal's highest cation, which needn't make up its whole outer plane."], "caution": "Some of these results are doubtful; see the notes after them.", "work_of_adhesion_J_per_m2": 1.19, "work_to_part_J_per_m2": 3.2, "work_to_part_before_sides_relax_J_per_m2": 3.71, "work_to_part_by_PET_MAD_J_per_m2": 2.69, "given_back_as_sides_relax_J_per_m2": {"film": 0.28, "ceramic": 0.22}, "contact_angle_degrees": 0, "metal_surface_energy_J_per_m2": 0.59, "ceramic_surface_energy_mean_of_both_faces_J_per_m2": 3.28, "first_layer_above_highest_ceramic_atom_angstrom": 1.67, "first_layer_to_nearest_ceramic_atom": {"Sn–Ta": {"least_angstrom": 2.85, "mean_angstrom": 2.9, "film_atoms": 16, "film_atoms_near_the_least": 16, "near_means_within_angstrom": 0.35}, "Sn–N": {"least_angstrom": 3.12, "mean_angstrom": 3.79, "film_atoms": 16, "film_atoms_near_the_least": 2, "near_means_within_angstrom": 0.35}}, "in_the_top_angstrom_of_a_cell_of_the_bare_face": "3 Ta", "area_angstrom2": 141.8, "film_principal_strains": [0.0222, -0.0631], "angle_as_laid_between_film_shortest_in_plane_bond_and_face_shortest_repeat_degrees": 46.7, "k_mesh": [3, 2, 1], "crystals": ["Ta₂N is indexed in P-31m, with a = 5.279 Å, c = 4.921 Å, as DFT relaxed it. It started from the Materials Project's entry mp-1079438, which PET-MAD relaxed first."], "structure_relaxed_by_PET_MAD": {"cell_angstrom": [[-3.862, 9.826, 0.0], [-12.503, -4.913, 0.0], [0.0, 0.0, 31.27]], "elements": ["Ta", "Ta", "Ta", "Ta", "Ta", "Ta", "Ta", "Ta", "Ta", "Ta", "Ta", "Ta", "N", "N", "N", "N", "Ta", "Ta", "Ta", "Ta", "N", "N", "N", "N", "Ta", "Ta", "Ta", "Ta", "N", "N", "N", "N", "Ta", "Ta", "Ta", "Ta", "Ta", "Ta", "Ta", "Ta", "Ta", "Ta", "Ta", "Ta", "Ta", "Ta", "Ta", "Ta", "N", "N", "N", "N", "Ta", "Ta", "Ta", "Ta", "N", "N", "N", "N", "Ta", "Ta", "Ta", "Ta", "N", "N", "N", "N", "Ta", "Ta", "Ta", "Ta", "Ta", "Ta", "Ta", "Ta", "Ta", "Ta", "Ta", "Ta", "Ta", "Ta", "Ta", "Ta", "N", "N", "N", "N", "Ta", "Ta", "Ta", "Ta", "N", "N", "N", "N", "Ta", "Ta", "Ta", "Ta", "N", "N", "N", "N", "Ta", "Ta", "Ta", "Ta", "Sn", "Sn", "Sn", "Sn", "Sn", "Sn", "Sn", "Sn", "Sn", "Sn", "Sn", "Sn", "Sn", "Sn", "Sn", "Sn", "Sn", "Sn", "Sn", "Sn", "Sn", "Sn", "Sn", "Sn", "Sn", "Sn", "Sn", "Sn", "Sn", "Sn", "Sn", "Sn", "Sn", "Sn", "Sn", "Sn", "Sn", "Sn", "Sn", "Sn", "Sn", "Sn", "Sn", "Sn", "Sn", "Sn", "Sn", "Sn", "Sn", "Sn", "Sn", "Sn", "Sn", "Sn", "Sn", "Sn", "Sn", "Sn", "Sn", "Sn", "Sn", "Sn", "Sn", "Sn"], "positions_angstrom": [[-9.325, 3.029, 14.784], [-2.03, 2.883, 14.772], [-7.396, -1.881, 14.798], [-3.966, 7.792, 14.799], [-12.031, 2.778, 14.155], [-4.767, 2.777, 14.121], [-10.099, -2.147, 14.161], [-6.686, 7.691, 14.112], [-14.354, 0.958, 13.668], [-7.134, 0.974, 13.645], [-12.426, -3.954, 13.635], [-9.06, 5.889, 13.66], [-12.299, 0.858, 13.296], [-5.066, 0.871, 13.334], [-14.232, 5.765, 13.28], [-6.993, 5.788, 13.328], [-10.184, 0.768, 13.032], [-2.961, 0.774, 12.992], [-12.115, 5.679, 13.052], [-4.884, 5.68, 13.016], [-8.681, 2.261, 12.869], [-1.444, 2.26, 12.82], [-10.612, 7.171, 12.881], [-3.372, 7.167, 12.841], [-14.445, 3.81, 12.588], [-7.215, 3.815, 12.658], [-12.515, -1.093, 12.582], [-5.283, -1.104, 12.674], [-12.292, 3.711, 12.248], [-5.073, 3.705, 12.226], [-10.36, -1.204, 12.251], [-3.14, -1.208, 12.225], [-10.116, 3.614, 11.983], [-2.894, 3.601, 11.965], [-8.183, -1.303, 11.986], [-4.817, 8.51, 11.971], [-12.487, 1.761, 11.36], [-5.275, 1.757, 11.362], [-10.552, -3.149, 11.356], [-7.208, 6.67, 11.36], [-8.176, 1.525, 10.898], [-0.959, 1.514, 10.88], [-10.105, 6.439, 10.905], [-2.889, 6.427, 10.889], [-12.46, 4.565, 10.258], [-5.247, 4.561, 10.257], [-10.529, -0.348, 10.255], [-3.316, -0.354, 10.256], [-10.319, 4.453, 9.996], [-3.102, 4.453, 9.996], [-8.388, -0.46, 9.996], [-1.171, -0.46, 9.996], [-15.398, 4.348, 9.728], [-8.181, 4.348, 9.728], [-13.467, -0.565, 9.728], [-6.25, -0.565, 9.728], [-11.996, 0.958, 9.438], [-4.78, 0.958, 9.438], [-10.066, -3.956, 9.438], [-6.71, 5.871, 9.438], [-10.535, 2.492, 9.107], [-3.318, 2.492, 9.107], [-8.604, -2.422, 9.107], [-5.249, 7.405, 9.107], [-8.41, 2.412, 8.883], [-1.193, 2.412, 8.883], [-6.479, -2.501, 8.883], [-3.124, 7.325, 8.883], [-13.488, 2.275, 8.646], [-6.271, 2.275, 8.646], [-11.557, -2.638, 8.646], [-8.202, 7.188, 8.646], [-8.551, 0.456, 8.083], [-1.335, 0.456, 8.083], [-10.482, 5.369, 8.083], [-3.265, 5.369, 8.083], [-11.67, 0.173, 7.452], [-4.453, 0.173, 7.452], [-13.6, 5.086, 7.452], [-6.384, 5.086, 7.452], [-8.617, 3.26, 6.89], [-1.4, 3.26, 6.89], [-6.686, -1.654, 6.89], [-3.331, 8.173, 6.89], [-13.699, 3.155, 6.614], [-6.482, 3.155, 6.614], [-11.768, -1.759, 6.614], [-4.552, -1.759, 6.614], [-11.563, 3.144, 6.505], [-4.347, 3.144, 6.505], [-9.632, -1.769, 6.505], [-6.277, 8.058, 6.505], [-10.009, 4.616, 6.042], [-2.792, 4.616, 6.042], [-8.078, -0.297, 6.042], [-0.861, -0.297, 6.042], [-13.805, 1.229, 5.957], [-6.588, 1.229, 5.957], [-11.874, -3.684, 5.957], [-8.519, 6.143, 5.957], [-11.752, 1.328, 5.5], [-4.536, 1.328, 5.5], [-9.822, -3.585, 5.5], [-6.467, 6.242, 5.5], [-9.708, 1.009, 5.64], [-2.491, 1.009, 5.64], [-11.638, 5.922, 5.64], [-4.422, 5.922, 5.64], [-15.741, 4.295, 17.256], [-8.757, 8.68, 15.897], [-9.895, 5.735, 16.362], [-15.796, 7.05, 16.345], [-20.483, 6.686, 16.768], [-14.711, 10.142, 15.839], [-16.34, 0.126, 15.851], [-11.026, 3.076, 17.093], [-12.854, 5.256, 15.868], [-18.262, 5.054, 15.778], [-18.6, 1.836, 16.805], [-12.928, 8.021, 17.125], [-17.506, 9.291, 17.071], [-11.751, 10.693, 16.365], [-17.761, 12.064, 16.337], [-10.708, 13.686, 15.848], [-13.19, 2.021, 19.9], [-18.874, 2.51, 19.63], [-6.972, 4.341, 19.895], [-12.572, 5.061, 19.876], [-18.175, 5.598, 19.905], [-11.978, 8.147, 19.935], [-17.668, 8.761, 19.903], [-11.323, 11.135, 19.259], [-15.929, 3.258, 19.964], [-9.012, 8.884, 19.904], [-9.594, 5.858, 19.338], [-15.261, 6.528, 19.832], [-20.838, 6.994, 19.626], [-14.685, 9.572, 19.909], [-20.369, 10.081, 19.874], [-13.979, 12.551, 19.877], [-15.728, 3.98, 22.836], [-8.879, 9.508, 22.836], [-9.477, 6.437, 22.836], [-15.13, 7.051, 22.836], [-20.784, 7.665, 22.836], [-14.533, 10.122, 22.836], [-16.325, 0.91, 22.836], [-10.074, 3.366, 22.836], [-12.752, 4.441, 22.836], [-18.405, 5.055, 22.836], [-19.003, 1.984, 22.836], [-12.154, 7.512, 22.836], [-17.808, 8.126, 22.836], [-11.557, 10.582, 22.836], [-17.21, 11.197, 22.836], [-10.959, 13.653, 22.836], [-13.2, 2.138, 25.77], [-18.854, 2.752, 25.77], [-6.948, 4.594, 25.77], [-12.602, 5.209, 25.77], [-18.256, 5.823, 25.77], [-12.005, 8.279, 25.77], [-17.659, 8.894, 25.77], [-11.407, 11.35, 25.77], [-15.877, 3.213, 25.77], [-9.028, 8.74, 25.77], [-9.626, 5.669, 25.77], [-15.28, 6.284, 25.77], [-20.934, 6.898, 25.77], [-14.682, 9.354, 25.77], [-20.336, 9.968, 25.77], [-14.085, 12.425, 25.77]]}, "structure_relaxed_by_DFT": {"cell_angstrom": [[-3.862, 9.826, 0.0], [-12.503, -4.913, 0.0], [0.0, 0.0, 31.27]], "elements": ["Ta", "Ta", "Ta", "Ta", "Ta", "Ta", "Ta", "Ta", "Ta", "Ta", "Ta", "Ta", "N", "N", "N", "N", "Ta", "Ta", "Ta", "Ta", "N", "N", "N", "N", "Ta", "Ta", "Ta", "Ta", "N", "N", "N", "N", "Ta", "Ta", "Ta", "Ta", "Ta", "Ta", "Ta", "Ta", "Ta", "Ta", "Ta", "Ta", "Ta", "Ta", "Ta", "Ta", "N", "N", "N", "N", "Ta", "Ta", "Ta", "Ta", "N", "N", "N", "N", "Ta", "Ta", "Ta", "Ta", "N", "N", "N", "N", "Ta", "Ta", "Ta", "Ta", "Ta", "Ta", "Ta", "Ta", "Ta", "Ta", "Ta", "Ta", "Ta", "Ta", "Ta", "Ta", "N", "N", "N", "N", "Ta", "Ta", "Ta", "Ta", "N", "N", "N", "N", "Ta", "Ta", "Ta", "Ta", "N", "N", "N", "N", "Ta", "Ta", "Ta", "Ta", "Sn", "Sn", "Sn", "Sn", "Sn", "Sn", "Sn", "Sn", "Sn", "Sn", "Sn", "Sn", "Sn", "Sn", "Sn", "Sn", "Sn", "Sn", "Sn", "Sn", "Sn", "Sn", "Sn", "Sn", "Sn", "Sn", "Sn", "Sn", "Sn", "Sn", "Sn", "Sn", "Sn", "Sn", "Sn", "Sn", "Sn", "Sn", "Sn", "Sn", "Sn", "Sn", "Sn", "Sn", "Sn", "Sn", "Sn", "Sn", "Sn", "Sn", "Sn", "Sn", "Sn", "Sn", "Sn", "Sn", "Sn", "Sn", "Sn", "Sn", "Sn", "Sn", "Sn", "Sn"], "positions_angstrom": [[-8.95, 3.006, 14.72], [-2.12, 3.028, 14.693], [-6.948, -1.893, 14.713], [-4.138, 7.943, 14.733], [-11.888, 2.85, 14.122], [-4.894, 2.808, 14.154], [-9.968, -2.12, 14.161], [-6.85, 7.709, 14.137], [-14.325, 1.028, 13.72], [-7.12, 0.889, 13.502], [-12.408, -3.889, 13.626], [-9.064, 5.772, 13.517], [-12.286, 0.913, 13.328], [-5.051, 0.879, 13.322], [-14.22, 5.803, 13.297], [-6.992, 5.779, 13.332], [-10.174, 0.772, 12.992], [-2.972, 0.799, 12.951], [-12.106, 5.693, 12.97], [-4.896, 5.708, 12.996], [-8.652, 2.239, 12.794], [-1.458, 2.292, 12.818], [-10.576, 7.153, 12.792], [-3.386, 7.191, 12.86], [-14.442, 3.829, 12.572], [-7.197, 3.83, 12.485], [-12.504, -1.06, 12.546], [-5.266, -1.077, 12.476], [-12.298, 3.701, 12.219], [-5.066, 3.719, 12.224], [-10.366, -1.217, 12.247], [-3.136, -1.201, 12.22], [-10.111, 3.584, 11.936], [-2.92, 3.607, 11.941], [-8.188, -1.324, 11.95], [-4.847, 8.506, 11.945], [-12.466, 1.749, 11.364], [-5.228, 1.769, 11.347], [-10.527, -3.162, 11.358], [-7.16, 6.673, 11.348], [-8.181, 1.51, 10.858], [-0.952, 1.524, 10.881], [-10.106, 6.425, 10.857], [-2.875, 6.434, 10.898], [-12.465, 4.554, 10.243], [-5.243, 4.56, 10.227], [-10.532, -0.355, 10.246], [-3.314, -0.354, 10.224], [-10.319, 4.453, 9.996], [-3.102, 4.453, 9.996], [-8.388, -0.46, 9.996], [-1.171, -0.46, 9.996], [-15.398, 4.348, 9.728], [-8.181, 4.348, 9.728], [-13.467, -0.565, 9.728], [-6.25, -0.565, 9.728], [-11.996, 0.958, 9.438], [-4.78, 0.958, 9.438], [-10.066, -3.956, 9.438], [-6.71, 5.871, 9.438], [-10.535, 2.492, 9.107], [-3.318, 2.492, 9.107], [-8.604, -2.422, 9.107], [-5.249, 7.405, 9.107], [-8.41, 2.412, 8.883], [-1.193, 2.412, 8.883], [-6.479, -2.501, 8.883], [-3.124, 7.325, 8.883], [-13.488, 2.275, 8.646], [-6.271, 2.275, 8.646], [-11.557, -2.638, 8.646], [-8.202, 7.188, 8.646], [-8.551, 0.456, 8.083], [-1.335, 0.456, 8.083], [-10.482, 5.369, 8.083], [-3.265, 5.369, 8.083], [-11.67, 0.173, 7.452], [-4.453, 0.173, 7.452], [-13.6, 5.086, 7.452], [-6.384, 5.086, 7.452], [-8.617, 3.26, 6.89], [-1.4, 3.26, 6.89], [-6.686, -1.654, 6.89], [-3.331, 8.173, 6.89], [-13.699, 3.155, 6.614], [-6.482, 3.155, 6.614], [-11.768, -1.759, 6.614], [-4.552, -1.759, 6.614], [-11.563, 3.144, 6.505], [-4.347, 3.144, 6.505], [-9.632, -1.769, 6.505], [-6.277, 8.058, 6.505], [-10.009, 4.616, 6.042], [-2.792, 4.616, 6.042], [-8.078, -0.297, 6.042], [-0.861, -0.297, 6.042], [-13.805, 1.229, 5.957], [-6.588, 1.229, 5.957], [-11.874, -3.684, 5.957], [-8.519, 6.143, 5.957], [-11.752, 1.328, 5.5], [-4.536, 1.328, 5.5], [-9.822, -3.585, 5.5], [-6.467, 6.242, 5.5], [-9.708, 1.009, 5.64], [-2.491, 1.009, 5.64], [-11.638, 5.922, 5.64], [-4.422, 5.922, 5.64], [-16.127, 4.306, 17.439], [-8.659, 8.882, 16.417], [-9.464, 5.829, 16.375], [-15.804, 7.115, 16.203], [-20.408, 6.906, 16.79], [-14.374, 10.23, 15.843], [-16.424, 0.249, 15.735], [-10.742, 3.163, 16.941], [-12.439, 5.414, 15.833], [-18.376, 5.183, 15.614], [-18.628, 2.071, 16.821], [-12.683, 8.104, 16.948], [-17.194, 9.692, 16.67], [-11.304, 10.763, 16.333], [-17.87, 12.585, 16.051], [-10.628, 13.823, 16.371], [-12.818, 2.289, 19.015], [-18.586, 2.676, 19.635], [-6.701, 4.434, 19.474], [-12.321, 5.191, 19.654], [-17.856, 5.738, 19.665], [-11.776, 8.247, 19.691], [-17.388, 8.838, 19.6], [-10.977, 11.207, 19.316], [-15.62, 2.719, 19.909], [-8.792, 8.823, 19.455], [-9.356, 5.842, 19.404], [-14.973, 6.708, 19.198], [-20.509, 7.0, 19.646], [-14.46, 9.726, 19.661], [-20.107, 9.885, 18.817], [-13.581, 12.606, 19.686], [-15.414, 4.053, 22.582], [-8.565, 9.58, 22.582], [-9.163, 6.51, 22.582], [-14.816, 7.124, 22.582], [-20.47, 7.738, 22.582], [-14.219, 10.194, 22.582], [-16.011, 0.982, 22.582], [-9.76, 3.439, 22.582], [-12.438, 4.514, 22.582], [-18.091, 5.128, 22.582], [-18.689, 2.057, 22.582], [-11.84, 7.584, 22.582], [-17.494, 8.199, 22.582], [-11.243, 10.655, 22.582], [-16.896, 11.269, 22.582], [-10.645, 13.726, 22.582], [-12.886, 2.211, 25.516], [-18.54, 2.825, 25.516], [-6.634, 4.667, 25.516], [-12.288, 5.281, 25.516], [-17.942, 5.896, 25.516], [-11.691, 8.352, 25.516], [-17.345, 8.966, 25.516], [-11.093, 11.423, 25.516], [-15.563, 3.285, 25.516], [-8.714, 8.813, 25.516], [-9.312, 5.742, 25.516], [-14.966, 6.356, 25.516], [-20.62, 6.97, 25.516], [-14.368, 9.427, 25.516], [-20.022, 10.041, 25.516], [-13.771, 12.498, 25.516]]}, "work_of_adhesion_is_capped": "The calculated work to part is larger than the metal's own work of cohesion, so the work of adhesion is the latter. The work to part is the interface's, and a margin of under about 0.1 J/m² doesn't settle which would break first.", "notes_on_the_results": {"warnings": ["The first layer's atoms have moved sideways against one another by 0.8 Å in rms, so that layer has turned or rearranged under the rest of the film, and the results are for that structure. In PET-MAD this placing takes 2.69 J/m² to part, against a median of 2.68 for all 16.", "The first layer has been pulled out of shape. For 1 of its 16 Sn, the nearest atom of the film's other layers is 4.12 Å away, against 3.04 Å as it was laid. Parting the film just behind that layer wasn't calculated."]}, "run_times": ["search of a film's placings with PET-MAD (172 atoms): 318 s on 16 vCPUs (AMD EPYC).", "r²SCAN+rVV10 relaxation of a slab, 5 runs (64 to 172 atoms): 52 to 2,548 s each on 16 vCPUs (AMD EPYC)."]}